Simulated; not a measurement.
{"formula": "Ti5Al2C3", "space_group": "R-3m", "property": "shifts of the vibrations at Γ with pressure", "method": {"name": "harmonic modes at Γ, from force constants by perturbation theory in r²SCAN, in cells with 2% less and more volume, with the shape and atoms relaxed", "program": "The DFT code, with our own scripts for the modes and their slopes", "known_error": "In our only test on a metal, Sb, the slope was nearly twice the measured one, while in 14 insulators without moments, half of 62 measured slopes, all under 10 cm⁻¹ per GPa, were met within 0.4."}, "notes": ["A Grüneisen parameter is −d ln ν/d ln V, and a slope is that times the frequency over the bulk modulus, both at zero pressure and 0 K.", "In our tests, two codes' Grüneisen parameters differed by up to 0.15 for lines above 170 cm⁻¹, and mostly by up to 0.4 for those from 90 to 150, and none under 90 was compared. For a line near 90 cm⁻¹ that pressure softens fast, they were −5.9 and −4.4.", "The k-points can move a metal's low modes far: in our tests a denser mesh raised one by half in one metal, and made a large imaginary one real in another."], "caution": "Some of these results are doubtful; see the notes after them.", "structure": {"cell": {"a": 3.064, "c": 48.531}, "sites": [["Ti", "3a", 0, 0, 0], ["Ti", "6c", 0, 0, 0.1903], ["Ti", "6c", 0, 0, 0.2845], ["Al", "6c", 0, 0, 0.0961], ["C", "3b", 0, 0, 0.5], ["C", "6c", 0, 0, 0.36]], "relaxed_in": "r²SCAN", "starting_structure": "a calculated one from the Materials Project"}, "values": {"highest_mode_slope_cm-1_per_GPa": 3.8, "highest_mode_gruneisen_parameter": 0.9, "least_gruneisen_parameter_of_modes_from_50_cm-1": 0.9, "modes": [{"frequency_cm-1": 88, "symmetry": "Eu", "allowed_in": "infrared", "gruneisen_parameter": 1.7, "slope_cm-1_per_GPa": 1.0, "kinetic_energy_and_motion": "Ti 86%"}, {"frequency_cm-1": 135, "symmetry": "A2u", "allowed_in": "infrared", "gruneisen_parameter": 2.0, "slope_cm-1_per_GPa": 1.7, "kinetic_energy_and_motion": "Ti 88%"}, {"frequency_cm-1": 139, "symmetry": "Eg", "allowed_in": "Raman", "gruneisen_parameter": 1.4, "slope_cm-1_per_GPa": 1.2, "kinetic_energy_and_motion": "Al 71%, Ti 27%"}, {"frequency_cm-1": 176, "symmetry": "Eu", "allowed_in": "infrared", "gruneisen_parameter": 1.9, "slope_cm-1_per_GPa": 2.1, "kinetic_energy_and_motion": "Al 81%, Ti 17%"}, {"frequency_cm-1": 197, "symmetry": "Eg", "allowed_in": "Raman", "gruneisen_parameter": 1.53, "slope_cm-1_per_GPa": 1.9, "kinetic_energy_and_motion": "Ti 68%, Al 25%"}, {"frequency_cm-1": 222, "symmetry": "A1g", "allowed_in": "Raman", "gruneisen_parameter": 1.14, "slope_cm-1_per_GPa": 1.6, "kinetic_energy_and_motion": "Al 48%, Ti 48%"}, {"frequency_cm-1": 268, "symmetry": "Eg", "allowed_in": "Raman", "gruneisen_parameter": 1.1, "slope_cm-1_per_GPa": 1.9, "kinetic_energy_and_motion": "Ti 97%"}, {"frequency_cm-1": 282, "symmetry": "Eu", "allowed_in": "infrared", "gruneisen_parameter": 1.15, "slope_cm-1_per_GPa": 2.0, "kinetic_energy_and_motion": "Ti 99%"}, {"frequency_cm-1": 306, "symmetry": "A2u", "allowed_in": "infrared", "gruneisen_parameter": 2.15, "slope_cm-1_per_GPa": 4.2, "kinetic_energy_and_motion": "Al 75%, Ti 25%"}, {"frequency_cm-1": 314, "symmetry": "A1g", "allowed_in": "Raman", "gruneisen_parameter": 1.46, "slope_cm-1_per_GPa": 2.9, "kinetic_energy_and_motion": "Ti 65%, Al 32%"}, {"frequency_cm-1": 390, "symmetry": "A1g", "allowed_in": "Raman", "gruneisen_parameter": 1.36, "slope_cm-1_per_GPa": 3.4, "kinetic_energy_and_motion": "Ti 80%, Al 19%"}, {"frequency_cm-1": 407, "symmetry": "A2u", "allowed_in": "infrared", "gruneisen_parameter": 1.37, "slope_cm-1_per_GPa": 3.5, "kinetic_energy_and_motion": "Ti 88%"}, {"frequency_cm-1": 554, "symmetry": "A2u", "allowed_in": "infrared", "gruneisen_parameter": 0.97, "slope_cm-1_per_GPa": 3.4, "kinetic_energy_and_motion": "C 82%, Ti 18%; stretches Ti–C"}, {"frequency_cm-1": 596, "symmetry": "A2u", "allowed_in": "infrared", "gruneisen_parameter": 0.91, "slope_cm-1_per_GPa": 3.4, "kinetic_energy_and_motion": "C 90%; stretches Ti–C"}, {"frequency_cm-1": 631, "symmetry": "Eg", "allowed_in": "Raman", "gruneisen_parameter": 0.95, "slope_cm-1_per_GPa": 3.8, "kinetic_energy_and_motion": "C 92%; stretches Ti–C"}, {"frequency_cm-1": 632, "symmetry": "Eu", "allowed_in": "infrared", "gruneisen_parameter": 1.01, "slope_cm-1_per_GPa": 4.1, "kinetic_energy_and_motion": "C 86%; stretches Ti–C"}, {"frequency_cm-1": 644, "symmetry": "Eu", "allowed_in": "infrared", "gruneisen_parameter": 0.95, "slope_cm-1_per_GPa": 3.9, "kinetic_energy_and_motion": "C 89%; stretches Ti–C"}, {"frequency_cm-1": 672, "symmetry": "A1g", "allowed_in": "Raman", "gruneisen_parameter": 0.9, "slope_cm-1_per_GPa": 3.8, "kinetic_energy_and_motion": "C 93%; stretches Ti–C"}], "bulk_modulus_GPa": 158, "percent_change_of_axes_for_1_percent_of_volume": {"a": 0.31, "c": 0.38}}, "ground_state": {"method": "r²SCAN", "program": "dft", "energy_above_hull_meV_per_atom": 0, "magnetic_order": "none"}, "notes_on_the_results": {"notes": ["If it's really a metal, free electrons largely hide the infrared lines.", "A separate calculation of its harmonic spectrum, by frozen waves, found no imaginary mode at its own wavevectors."]}, "run_times": {"this_property": ["r²SCAN relaxation in a fixed cell, 5 runs (10 atoms, 676 k-points): from 5 s (1 step) to 18 s (3 steps) on 16 vCPUs, summing to 59 s.", "r²SCAN DFPT Γ-point phonons with their ground state, 3 runs (10 atoms, 676 k-points): 10 to 14 min each on 16 vCPUs (AMD EPYC), summing to 35 min.", "Together these used 9.7 vCPU-hours."]}}